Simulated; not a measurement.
{"formula": "Mg5Te4S", "space_group": "I-4m2", "property": "electric field gradients and quadrupole couplings", "method": {"name": "r²SCAN+rVV10", "program": "dft", "known_error": "In our tests on 74 crystals, 83 quadrupole couplings of various elements lay typically 10% from the measured ones, and within 25% four times in five, though small ones can be far off."}, "notes": ["The gradients are for atoms at rest. Vzz is the tensor's principal value of largest size. A coupling is the size of eQVzz/h, for the isotope's tabulated quadrupole moment Q (Stone, IAEA, INDC(NDS)-0833, 2021). A site's number counts its element's sites in the structure's order.", "Spin–orbit coupling is left out, which can move the gradients at and beside Te. In our tests it moved some heavy elements' by next to nothing, and Bi's in Bi₂Se₃ by over half.", "The remaining notes are on the crystal's structure and ground state.", "The gap in r²SCAN+rVV10 is typically 20 to 30% too narrow, by our tests.", "With spin–orbit coupling a gap in r²SCAN+rVV10 is usually too narrow, so it needn't be nearer the real one than the gap without."], "values": {"sites": {"Mg1": {"Vzz_1e21_V_per_m2": -0.22, "asymmetry": 0.0, "Vzz_axis": "along c", "isotope": "25Mg", "quadrupole_coupling_size_MHz": 1.04, "highest_NQR_line_MHz": 0.312}, "Mg2": {"Vzz_1e21_V_per_m2": -0.83, "asymmetry": 0.76, "Vzz_axis": "at right angles to c", "isotope": "25Mg", "quadrupole_coupling_size_MHz": 4.0, "highest_NQR_line_MHz": 1.1}, "Mg3": {"Vzz_1e21_V_per_m2": -0.23, "asymmetry": 0.15, "Vzz_axis": "along c", "isotope": "25Mg", "quadrupole_coupling_size_MHz": 1.09, "highest_NQR_line_MHz": 0.326}, "Te1": {"Vzz_1e21_V_per_m2": 2.14, "asymmetry": 0.0}, "Te2": {"Vzz_1e21_V_per_m2": 5.43, "asymmetry": 0.35}, "S": {"Vzz_1e21_V_per_m2": -4.48, "asymmetry": 0.0, "isotope": "33S", "quadrupole_coupling_size_MHz": 7.51, "highest_NQR_line_MHz": 3.76}}}, "structure": {"cell": {"a": 4.466, "c": 30.953}, "sites": [["Mg", "2a", 0, 0, 0], ["Mg", "4e", 0, 0, 0.2126], ["Mg", "4e", 0, 0, 0.3932], ["Te", "4f", 0, 0.5, 0.0534], ["Te", "4f", 0, 0.5, 0.6598], ["S", "2c", 0, 0.5, 0.25]], "relaxed_in": "r²SCAN+rVV10", "starting_structure": "a calculated one, made by putting other elements into a structure from the Materials Project or the Crystallography Open Database and relaxing it with the learned potential PET-OMat"}, "ground_state": {"method": "r²SCAN+rVV10", "program": "dft", "energy_above_hull_meV_per_atom": 38, "magnetic_order": "none"}, "run_times": {"this_property": ["r²SCAN+rVV10 single point with electric field gradients (10 atoms, 144 k-points): 29 s on 4 vCPUs (AMD EPYC)."]}}